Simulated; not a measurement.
{"formula": "YRh5P2", "space_group": "Immm", "property": "relaxed structure and formation energy", "method": {"name": "r²SCAN", "program": "dft", "known_error": "On compounds other than oxides and halides in our tests, it missed measured formation enthalpies by 0.06 eV per atom and volumes by 1.6% on average. Its competing phases and elements may have used any of our builds. Put on one zero, their energies agreed within 0.13 meV per atom in nine of ten, but about one magnetic run in fifty ended in another state."}, "notes": ["A learned potential took the relaxation's first steps, and DFT finished it. No distortion of lower symmetry was looked for, except any that an order of spins or orbitals brings, so the crystal may be unstable against one.", "The hull is built from a list of measured and predicted phases of these elements, in the same method. Most of those were relaxed by a learned potential and then loosely by DFT, which in a few left the potential's cell as it was.", "In our tests the cohesive energies of 22 transition metals missed by 0.4 eV per atom on average, and a compound carries its elements' errors in proportion.", "The states at the Fermi level are averaged over about 0.1 eV.", "A label such as Rh1 counts that element's sites, in the structure's order.", "The formation energy is relative to hcp Y (ferromagnetic in r²SCAN, unlike the real metal; the moments lower that metal by about 40 meV per Y atom), fcc Rh and black P (measured enthalpies usually start from red P or else from white P, which lies higher).", "Our list of phases has no other structure of this formula, so none was compared."], "structure": {"cell": {"a": 3.868, "b": 6.702, "c": 9.361}, "sites": [["Y", "2a", 0, 0, 0], ["Rh", "2d", 0.5, 0, 0.5], ["Rh", "8l", 0, 0.2025, 0.3508], ["P", "4j", 0.5, 0, 0.257]], "relaxed_in": "r²SCAN", "before_relaxation": {"source": "a calculated one from the Alexandria database", "space_group": "Immm", "cell": {"a": 3.893, "b": 6.768, "c": 9.423}, "sites": [["Y", "2a", 0, 0, 0], ["Rh", "2d", 0.5, 0, 0.5], ["Rh", "8l", 0, 0.2028, 0.351], ["P", "4j", 0.5, 0, 0.2568]]}}, "values": {"formation_energy_eV_per_atom": -0.914, "energy_above_hull_meV_per_atom": 29, "cohesive_energy_eV_per_atom": 5.68, "band_gap_eV": 0.0, "states_at_fermi_level_per_eV_per_atom": 0.55, "unenhanced_sommerfeld_coefficient_mJ_per_K2_per_mol_of_atoms": 1.31, "density_g_per_cm3": 9.11, "volume_Å3_per_atom": 15.17, "magnetic_order": "none", "dimensions_of_bonding": 3, "is_polar": false, "nearest_neighbours_Å": {"Rh–P": 2.24, "Y–P": 3.09}, "neighbours": {"Y": "4 P at 3.09 Å and 14 Rh (8 at 3.11, 2 at 3.35 and 4 at 3.55 Å)", "Rh1": "2 P at 2.27 Å (180° apart), 8 Rh at 2.74 Å and 2 Y at 3.35 Å", "Rh2": "3 P (1 at 2.24 and 2 at 2.52 Å), 6 Rh at 2.71 to 2.79 Å and 3 Y (2 at 3.11 and 1 at 3.55 Å)", "P": "7 Rh (2 at 2.24, 1 at 2.27 and 4 at 2.52 Å) and 2 Y at 3.09 Å"}, "shortest_distances_of_other_pairs_Å": {"Y–Y": 3.87}, "lowest_mixture_of_other_formulas": [{"formula": "Rh2P", "space_group": "Fm-3m", "share_of_atoms": 0.338, "formation_energy_eV_per_atom": -0.844, "structure_is_from": "the Materials Project"}, {"formula": "Y2Rh6P", "space_group": "Fm-3m", "share_of_atoms": 0.338, "formation_energy_eV_per_atom": -0.886, "structure_is_from": "Alexandria"}, {"formula": "Y2Rh7P4", "space_group": "Pmn2_1", "share_of_atoms": 0.325, "formation_energy_eV_per_atom": -1.106, "structure_is_by_analogy": true}], "energy_above_that_mixture_meV_per_atom": 29}, "notes_on_the_results": {"notes": ["Through its 4 P, Y shares edges with 2 Y and 4 Rh, and corners with 20 Rh. Through its 2 P, Rh1 shares corners with 4 Y and 12 Rh (Rh–P–Rh 70 to 117°). Through its 3 P, Rh2 shares edges with 1 Y and 3 Rh, and corners with 4 Y and 12 Rh (Rh–P–Rh 70 to 139°).", "No lower state came from starting with parallel spins."]}, "run_times": {"relaxation_and_ground_state": ["The learned potential PET-MAD, first guess at the structure, which DFT may not use (8 atoms): 12 s on 4 vCPUs (AMD EPYC).", "r²SCAN single point, 5 runs (8 atoms): from 9 s (288 k-points, light settings) to 19 s (864 k-points) on 4 vCPUs (AMD EPYC), summing to 63 s.", "r²SCAN relaxation (8 atoms, 320 k-points, 5 steps): 9 s on 16 vCPUs (AMD EPYC).", "r²SCAN single point with band energies (8 atoms, 360 k-points, bands at 300 k-points): 11 s on 16 vCPUs (AMD EPYC).", "Together these used 10 vCPU-minutes."]}}